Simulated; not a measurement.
{"formula": "Mg5Se4S", "space_group": "Immm", "property": "point defect", "of": {"defect": "Li on Mg's site", "site": ["Mg", "2a", 0, 0, 0]}, "method": {"name": "r²SCAN supercell at one k-point, searched from several starting structures in PBEsol, corrected for its size, and set against HSE06's band edges", "program": "VASP 6.6.1, with our DFT code for the band edges and the permittivity, and pydefect 0.10.1 for the correction", "known_error": "Twenty-four acceptors' levels were 0.26 eV from measured ones on average, and mostly too deep, and localised holes were up to 0.8 eV too deep; formation energies were 0.5 eV off for Schottky and Frenkel pairs, nearly all in halides, and a like calculation of neutral oxygen vacancies was 0.8 eV off."}, "notes": ["Aligned by the mean electrostatic potential, HSE06's valence-band top lies 0.33 eV below r²SCAN's, and its conduction-band bottom 0.10 eV below r²SCAN's, whose gap is 2.47 eV with the supercell's settings. Unless it is said below, a deep level stays put while those edges move, so its depth changes by that edge's shift.", "The remaining notes are on the crystal's structure and ground state.", "The gap in r²SCAN is typically 20 to 30% too narrow, by our tests."], "caution": "Some of these results are doubtful; see the notes after them.", "values": {"host_band_gap_eV": 2.69, "stable_charges": [0, -1], "further_charges_may_be_stable": true, "transition_levels": [{"charges": "0/-1", "above_valence_band_eV": 0.04, "below_conduction_band_eV": 2.65}], "formation_energy_with_fermi_level_at_valence_band_top_eV": {"+1": 1.91, "0": 0.95, "-1": 0.99}, "formation_energy_with_fermi_level_in_mid_gap_eV": -0.35, "growth_for_these_energies": {"favours_the_defect": "most", "chemical_potentials_from_elements_at_0_K_eV": {"Li": -2.13, "Mg": -2.91}, "in_equilibrium_with": ["the phases into which the crystal would decompose, in its place", "solid MgSe from the Materials Project", "solid Li₂Se from the Materials Project", "solid MgSe₂ from the Materials Project"]}, "unpaired_electrons": {"0": 1, "-1": 0}}, "structure": {"cell": {"a": 3.83, "b": 5.422, "c": 19.167}, "sites": [["Mg", "2a", 0, 0, 0], ["Mg", "4i", 0, 0, 0.2016], ["Mg", "4i", 0, 0, 0.4055], ["Se", "4j", 0.5, 0, 0.0991], ["Se", "4j", 0.5, 0, 0.302], ["S", "2d", 0.5, 0, 0.5]], "relaxed_in": "r²SCAN", "starting_structure": "a calculated one from the Alexandria database"}, "ground_state": {"method": "r²SCAN", "program": "our DFT code", "energy_above_hull_meV_per_atom": 17, "magnetic_order": "none"}, "notes_on_the_results": {"notes": ["Charges from +1 to −1 were calculated, in a supercell of 60 atoms whose images lie 11.5 Å apart. There, at one mean-value k-point, away from Γ, VASP relaxed eleven defect structures with PBEsol, and then, with r²SCAN, the best at each charge that the defect held. A relaxation stops, often at its first step in the second functional, once it is predicted to gain under 4 meV more in the first or 8 meV in the second, and that gain is counted. One that runs out of steps may have up to 50 meV left. The size correction (after Kumagai and Oba) uses a static permittivity of 16.7 to 18.6 by axis. Of three sites it is on the one that is lowest at a charge of −1, by 0.02 and 0.02 eV in PBEsol. Its other charges were started only there, and on another site its levels may differ.", "At the level (0/−1) the hole is localised on a pair of Se that were 3.83 Å apart, though it is at the point of spreading. Its energy is taken from the orbital that it empties, in the distorted cell with that orbital filled, since r²SCAN would spread it out, and moves with the valence-band top from r²SCAN to HSE06. It isn't known whether the defect can turn positive, since no starting structure put a second hole into the first one's distortion.", "At a charge of −1, it has 4 Se at 2.72 Å and 2 S at 2.79 to 2.82 Å, where Mg had 4 Se at 2.70 Å and 2 S at 2.71 Å. At a charge of 0 the defect has the localised hole. It is shared by two Se, which close from 3.83 to 3.33 Å and hold 37% of its orbital each.", "These energies put the crystal 17 meV per atom above its competing phases of other formulas, which is within the functional's error, so it is taken as level with them, which narrows the chemical potentials' range or fixes them.", "These further numbers aren't settled. The distortion that traps the hole costs 0.92 eV, so that its light would peak at 1.73 eV.", "With the Fermi level less than 1.70 eV below the conduction-band bottom its energy is below zero, so it would form until it had pushed the Fermi level back.", "Only the nearest neighbours are listed, so longer bonds may be left out. HSE06 often makes so wide a gap too narrow, by a few tenths of an eV or, in the widest, by over 2 eV, so levels may lie further from one edge or both than is given, and one just inside the true gap may be missed. The edges' error also passes into the formation energies of charged states, and of those with a shallow or localised carrier."]}, "run_times": {"this_property": ["Our DFT code, r²SCAN single point (10 atoms, 48 k-points): 8 s on 4 vCPUs (AMD EPYC).", "Our DFT code, HSE06 single point with band energies (10 atoms, 64 k-points, bands at 1 k-point): 61 s on 16 vCPUs (AMD EPYC).", "Our DFT code, r²SCAN single point with band energies (10 atoms, 144 k-points, bands at 4 k-points): 11 s on 4 vCPUs (AMD EPYC).", "Our DFT code, r²SCAN DFPT Γ-point phonons, permittivity and Born charges with their ground state (10 atoms, 80 k-points, further k-points of its own for the field's response): 34 s on 16 vCPUs (AMD EPYC).", "pydefect, finite-size charge corrections, 13 runs: 2 to 3 s each on 4 vCPUs (AMD EPYC), summing to 31 s.", "Its runs, timed or not, include those on the perfect crystal, and any on an element, but not those behind its hull of competing phases."]}}